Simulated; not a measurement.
{"formula": "AlSnF5", "space_group": "Immm", "property": "Mössbauer parameters", "of": {"nucleus": "119Sn"}, "method": {"name": "r²SCAN", "program": "dft", "known_error": "In our tests its isomer shifts missed 27 measured ones by 0.12 mm/s on average, and its splittings were typically a quarter off, and too large for tin(II)."}, "notes": ["The parameters are for atoms at rest. Velocities are for the γ ray of 23.87 keV. The splitting has the sign of eQVzz, for the excited level's tabulated quadrupole moment Q of −132 mb (Stone, IAEA, INDC(NDS)-0833, 2021).", "The isomer shift is against CaSnO₃ or SnO₂, from the density at the nucleus by a straight line that is fitted to the measured shifts of 27 sites. How well it ranks similar crystals hasn't been tested.", "Spin–orbit coupling is left out, which can move the gradients at and beside Sn. In our tests it moved some heavy elements' by next to nothing, and Bi's in Bi₂Se₃ by over half.", "The remaining notes are on the crystal's structure and ground state.", "The gap of a halide in r²SCAN is typically 25 to 35% too narrow, by our tests."], "structure": {"cell": {"a": 3.73, "b": 6.815, "c": 8.168}, "sites": [["Al", "2a", 0, 0, 0], ["Sn", "2c", 0.5, 0.5, 0], ["F", "2b", 0, 0.5, 0.5], ["F", "4g", 0, 0.2676, 0], ["F", "4i", 0, 0, 0.2168]], "relaxed_in": "r²SCAN", "starting_structure": "a calculated one from the Materials Project"}, "values": {"sites": {"Sn": {"isomer_shift_mm_per_s": 4.7, "quadrupole_splitting_mm_per_s": 0.46, "Vzz_1e21_V_per_m2": -5.11, "asymmetry": 0.71, "Vzz_axis": "along c (towards a neighbouring F)"}}}, "ground_state": {"method": "r²SCAN", "program": "dft", "energy_above_hull_meV_per_atom": 97, "magnetic_order": "none"}, "notes_on_the_results": {"notes": ["By Löwdin's projections, Sn's valence shell holds 1.90 s and 0.82 p electrons, of which the p orbital along the axis of Vzz holds 0.28 electrons, and the two across it 0.27 each on average. These counts move charge from anions to cations, so they compare only between sites with like neighbours, and to about 0.03 electron. In our tests an imbalance of under 0.2 electron followed the gradient poorly. In a few test crystals an s electron was worth about +3.6 mm/s of shift, and a p electron −0.4."]}, "run_times": {"this_property": ["r²SCAN single point with electric field gradients (7 atoms, 360 k-points): 8 s on 4 vCPUs (AMD EPYC).", "r²SCAN single point (7 atoms, 360 k-points): 8 s on 4 vCPUs (AMD EPYC).", "Together these used 64 vCPU-seconds."]}}